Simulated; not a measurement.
{"formula": "CaRuF5", "space_group": "P2_1/c", "property": "refractive index and optical absorption", "method": {"name": "r²SCAN by independent particles, moved to HSE06's gap, without excitons, local fields, phonons or spin–orbit coupling", "program": "dft", "known_error": "We have no test on magnets, and in our tests on 54 other crystals with direct gaps over 1.2 eV, it missed the refractive index measured below the gap by 3% on average."}, "notes": ["The onsets share the error of HSE06's gap. In our one test on a magnet of a 4d or 5d metal HSE06's gap was about 2 eV wider than the measured one, and in 44 magnetic insulators of 3d metals it missed by 0.7 eV on average.", "Coordinates of k are in the reciprocal axes of the conventional cell.", "The remaining notes are on the crystal's structure and ground state.", "r²SCAN can choose the wrong magnetic order, or give one to a crystal that really has none."], "caution": "Some of these results are doubtful; see the notes after them.", "structure": {"cell": {"a": 5.458, "b": 10.388, "c": 7.608, "beta": 109.69}, "sites": [["Ca", "4e", 0.0371, 0.0204, 0.2573], ["Ru", "4e", 0.388, 0.2467, 0.6017], ["F", "4e", 0.0913, 0.1211, 0.5558], ["F", "4e", 0.1398, 0.1091, -0.0015], ["F", "4e", 0.3169, 0.6389, 0.3593], ["F", "4e", 0.3744, 0.1781, 0.3475], ["F", "4e", 0.3818, 0.6027, 0.7937]], "relaxed_in": "r²SCAN", "starting_structure": "a guess, made by putting other elements into another crystal's structure, and relaxing or resizing it with learned potentials"}, "values": {"refractive_index_at_long_wavelengths": 1.59, "electronic_permittivity": 2.52, "refractive_index_at_589_nm": 1.62, "refractive_index_at_589_nm_by_polarisation": {"perpendicular to the bc plane": 1.58, "along b": 1.59, "along c": 1.67}, "birefringence_at_long_wavelengths": 0.056, "birefringence_at_589_nm": 0.086, "abbe_number": 24, "onset_of_direct_absorption_at_1_per_μm_eV": 3.41, "onset_above_band_gap_eV": 0.57, "onset_of_direct_absorption_at_10_per_μm_eV": 4.0, "direct_absorption_at_589_nm_per_μm": 0, "efficiency_of_an_ideal_solar_cell_0.5_μm_thick_by_direct_absorption_percent": 2.5}, "ground_state": {"method": "r²SCAN", "program": "dft", "energy_above_hull_meV_per_atom": 38, "magnetic_order": "antiferromagnetic", "kind_of_order_is_decided_in_this_method": false}, "notes_on_the_results": {"notes": ["Every transition is moved up by 1.87 eV, which makes the least direct gap 2.85 eV, as in HSE06. That is also its band gap, to within 0.02 eV.", "The transition across r²SCAN's least direct gap, at a point near k = (0.2, 0, 0), is forbidden or nearly so: its Kane energy 2|p|²/m is under 0.01 eV. No transition at that point up to 3.0 eV higher has a mean Kane energy of 1 eV.", "Direct absorption that is under 1 per μm, but can still matter in a thick piece, begins at the least direct gap of 2.85 eV.", "Some polarisation reaches 1 per μm at 2.87 eV, and each has done so by 3.40 eV. But they don't all reach it at once until 4.11 eV.", "Up to 10 eV, the mean ε₂, smoothed by 0.1 eV, has peaks of 1.6 at 4.2 eV, 0.45 at 5.4 eV and 1.3 at 7.5 eV.", "Sunlight (AM1.5G) offers 2.8 mA/cm² above the band gap of 2.84 eV, of which a film 500 nm thick on a mirror, with no reflection at its front, absorbs 1.1. With only the radiative loss of a perfect absorber with that gap, a film's efficiency would be 2.5%. That is as uncertain as the absorption near the edge.", "The shift exceeds the gap that it corrects, so the strength of the absorption near the edge is uncertain. Where that absorption is strong, the index is uncertain too, even at long wavelengths. In a magnet one shift for all transitions is crude, and those within an ion's own shell, which colour many such crystals, are missing.", "The remaining notes are on the crystal's structure and ground state.", "The magnetic order is undecided, since the lowest states are too close to rank with confidence.", "The gap depends on the order: in r²SCAN and on the same k-points, another state, with a net moment of 0.5 μB per formula unit, has a gap that is 0.13 eV narrower.", "Without a U, the gap in r²SCAN of a compound with moments on an open d shell can be several times too narrow.", "The ground state leaves out spin–orbit coupling, which is strong on Ru, and can change or remove the moments, and with them the order and any gap."]}, "run_times": {"this_property": ["HSE06 single point with band energies (28 atoms, 24 k-points, bands at 7 k-points, spin-polarised): 2.5 min on 16 vCPUs (AMD EPYC).", "r²SCAN single point with independent-particle optics (28 atoms, 90 k-points, 248 bands, k·p interpolation between the k-points, spin-polarised): 3.2 min on 16 vCPUs (AMD EPYC).", "r²SCAN single point with independent-particle optics (28 atoms, 90 k-points, 1 k-point for the optics, 77 empty bands, spin-polarised): 2.3 min on 16 vCPUs (AMD EPYC).", "Together these used 2.1 vCPU-hours."]}}